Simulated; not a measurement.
{"material": "amorphous Ti₀.₆Si₀.₄O₂ on Si", "family": "amorphous insulators on silicon, germanium and other cubic channels", "design": {"channel": "Si", "host": "Ti", "guest": "Si", "share": 0.4, "nitrogen": 0}, "what": "one cell of amorphous Ti₀.₆Si₀.₄O₂", "formula": "Ti21O70Si14", "method": "Quenched from the melt with the learned potential PET-MAD, which also gave the vibrations, and relaxed with its cell in r²SCAN (our DFT code). The gap with vibrations is from one snapshot, so its difference from the gap at rest is noisy. A gap is at Γ. It passes over one filled level for every 20 anions, and up to as many empty ones that are spread over fewer than ten atoms. The optical permittivity is from r²SCAN in VASP.", "check_against_measurements": {"summary": "This method failed its check, against internal photoemission from one group on 12 channels and photoemission from seven groups on silicon. Between channels, a change in the insulator's conduction edge over the channel's valence edge was 0.68 eV off (root mean square), where 0.5 was allowed and predicting no change gives 0.70. A change of insulator was 0.69 eV off for electrons, against 0.64, and 0.87 for holes, against 0.92. Without silica, both were about twice as far off as predicting no change. Against internal photoemission, the conduction edges of insulators other than silica lay 0.5 eV too low on silicon, on average, and 0.5 eV too high on germanium. Barriers for holes were 0.7 eV too high on average, and Al₂O₃'s and HfO₂'s on silicon 0.9 to 2.3 eV too high. Nine of the alloy channels weren't compared, SiGe among them. The channel's gap, which the barrier for electrons subtracts, is unchecked, as are the density, the permittivity and the bonds.", "properties": {}}, "caveats": ["By our own rule, a cell is partly crystallised if its cations' strongest Bragg peak is over half a perfect crystal's. Glassy ones have 0.15 to 0.4 of it, and some lie between.", "The hybrid's gaps of these glasses can miss those of real films by about 2 eV either way. Silica's is 9.9 eV against a measured 8.9 (Afanas'ev and Stesmans, 2000)."], "quench_ps": 13.8, "partly_crystallised": false, "density_g_cm3": 2.694, "optical_permittivity_zz": 3.2, "gap_ev": {"r2scan": 3.737, "hse06": 4.976, "dielectric_dependent_pbe0": 6.387, "dielectric_dependent_pbe0_with_vibrations": 6.226}, "cations": {"Si": {"anions_around": 4.0, "median_bond_angstrom": 1.618}, "Ti": {"anions_around": 5.048, "median_bond_angstrom": 1.87}}, "largest_force_left_ev_angstrom": 0.054, "structure_from_learned_potential": {"lattice_angstrom": [[11.599, 0.0, 0.0], [0.0, 11.599, 0.0], [0.0, 0.0, 11.599]], "sites_fractional": [["O", 0.1296, 0.6395, 0.6578], ["Si", 0.1198, 0.6389, 0.5163], ["Ti", 0.1846, 0.8198, 0.3208], ["O", 0.6287, 0.4926, 0.0272], ["Si", 0.3401, 0.8789, 0.6822], ["Si", 0.8907, 0.1389, 0.314], ["O", 0.8009, 0.8919, 0.5577], ["O", 0.6204, 0.0618, 0.7955], ["O", 0.1728, 0.3928, 0.2182], ["O", 0.364, 0.8165, 0.2771], ["O", 0.804, 0.1021, 0.2093], ["O", 0.3961, 0.259, 0.1554], ["O", 0.59, 0.0574, 0.5635], ["Ti", 0.9739, 0.4709, 0.7874], ["O", 0.0607, 0.9395, 0.9605], ["Ti", 0.2639, 0.2078, 0.4664], ["Si", 0.2608, 0.6329, 0.7064], ["Ti", 0.0605, 0.0999, 0.9646], ["Si", 0.7984, 0.148, 0.0775], ["Si", 0.4651, 0.0312, 0.509], ["O", 0.8639, 0.0653, 0.4284], ["O", 0.5595, 0.9021, 0.2111], ["O", 0.024, 0.6192, 0.8879], ["O", 0.8076, 0.2889, 0.0766], ["O", 0.4118, 0.8835, 0.8022], ["Si", 0.5925, 0.0435, 0.9315], ["Ti", 0.3513, 0.4949, 0.5095], ["O", 0.5386, 0.6605, 0.8821], ["O", 0.393, 0.4837, 0.2342], ["Ti", 0.6654, 0.5349, 0.17], ["O", 0.8397, 0.4976, 0.9126], ["O", 0.1807, 0.7515, 0.4595], ["O", 0.3974, 0.6201, 0.4231], ["O", 0.5957, 0.7961, 0.4436], ["O", 0.0217, 0.1117, 0.2681], ["Ti", 0.1156, 0.5305, 0.1795], ["O", 0.1441, 0.9015, 0.1663], ["Ti", 0.318, 0.3477, 0.2576], ["Ti", 0.3841, 0.6381, 0.2738], ["O", 0.2249, 0.6481, 0.2347], ["O", 0.1495, 0.1805, 0.5677], ["O", 0.9099, 0.106, 0.0048], ["O", 0.1284, 0.4246, 0.8082], ["Ti", 0.3515, 0.1506, 0.0532], ["Ti", 0.6281, 0.7875, 0.2931], ["O", 0.3235, 0.3514, 0.4276], ["O", 0.1691, 0.7427, 0.0128], ["O", 0.3838, 0.1421, 0.535], ["O", 0.7806, 0.7773, 0.2982], ["Ti", 0.1672, 0.0594, 0.2355], ["O", 0.194, 0.5187, 0.0188], ["O", 0.2588, 0.6379, 0.8436], ["O", 0.6831, 0.1075, 0.0147], ["O", 0.1895, 0.5266, 0.474], ["O", 0.0615, 0.2846, 0.0006], ["Ti", 0.9156, 0.3651, 0.9954], ["O", 0.6068, 0.2521, 0.6848], ["Si", 0.7835, 0.3801, 0.3821], ["Ti", 0.9218, 0.7225, 0.2479], ["O", 0.2231, 0.9547, 0.6884], ["O", 0.5602, 0.6509, 0.2306], ["O", 0.185, 0.1095, 0.0727], ["Ti", 0.8829, 0.6326, 0.9955], ["O", 0.0918, 0.126, 0.8149], ["O", 0.3273, 0.5204, 0.662], ["O", 0.3561, 0.0244, 0.1725], ["O", 0.6243, 0.7998, 0.7024], ["O", 0.4982, 0.438, 0.5482], ["O", 0.462, 0.0123, 0.3726], ["O", 0.9159, 0.4941, 0.6451], ["Si", 0.0829, 0.8429, 0.0557], ["Ti", 0.5463, 0.8092, 0.8373], ["Ti", 0.1149, 0.0666, 0.6724], ["O", 0.9262, 0.334, 0.8338], ["O", 0.6532, 0.4879, 0.7498], ["O", 0.7674, 0.6919, 0.9162], ["O", 0.9853, 0.0068, 0.615], ["O", 0.763, 0.6389, 0.5573], ["O", 0.326, 0.7436, 0.6566], ["O", 0.7154, 0.352, 0.5001], ["O", 0.8658, 0.2742, 0.3414], ["O", 0.9641, 0.7659, 0.0882], ["O", 0.4664, 0.0935, 0.9656], ["Ti", 0.6227, 0.3936, 0.6217], ["Si", 0.6508, 0.1213, 0.6733], ["Si", 0.1577, 0.6287, 0.9355], ["Ti", 0.6946, 0.7809, 0.5661], ["O", 0.2962, 0.2661, 0.9456], ["O", 0.2041, 0.9693, 0.362], ["O", 0.0044, 0.5892, 0.2665], ["O", 0.6994, 0.4243, 0.2771], ["O", 0.601, 0.9048, 0.9486], ["O", 0.2429, 0.1872, 0.3123], ["Si", 0.858, 0.019, 0.5596], ["Si", 0.4315, 0.9415, 0.2554], ["O", 0.9825, 0.653, 0.4953], ["O", 0.0204, 0.8135, 0.3133], ["Si", 0.8794, 0.5668, 0.5308], ["O", 0.7985, 0.6136, 0.1395], ["Ti", 0.6631, 0.5633, 0.8849], ["Ti", 0.1826, 0.3666, 0.942], ["O", 0.9814, 0.4888, 0.0742], ["O", 0.7865, 0.1063, 0.6431], ["O", 0.8647, 0.4875, 0.4179], ["O", 0.414, 0.9213, 0.5734]]}, "structure_after_r2scan": {"lattice_angstrom": [[11.652, 0.597, -0.096], [0.597, 12.015, -0.194], [-0.096, -0.194, 11.122]], "sites_fractional": [["O", 0.1422, 0.6395, 0.6496], ["Si", 0.1251, 0.6545, 0.5071], ["Ti", 0.1989, 0.8303, 0.3313], ["O", 0.6231, 0.4812, 0.0078], ["Si", 0.357, 0.8629, 0.6936], ["Si", 0.9004, 0.1397, 0.3082], ["O", 0.8202, 0.8856, 0.5245], ["O", 0.6193, 0.0895, 0.7997], ["O", 0.1689, 0.3866, 0.204], ["O", 0.3721, 0.8112, 0.2813], ["O", 0.7993, 0.1181, 0.2103], ["O", 0.3991, 0.2401, 0.1802], ["O", 0.5857, 0.0167, 0.5745], ["Ti", 0.9548, 0.481, 0.8219], ["O", 0.0269, 0.9507, 0.982], ["Ti", 0.2553, 0.1946, 0.4791], ["Si", 0.2681, 0.6235, 0.7133], ["Ti", 0.0405, 0.1013, 0.972], ["Si", 0.7694, 0.1721, 0.081], ["Si", 0.462, 0.9991, 0.5132], ["O", 0.8811, 0.0701, 0.4252], ["O", 0.5582, 0.8686, 0.1889], ["O", 0.0092, 0.63, 0.8998], ["O", 0.7671, 0.308, 0.086], ["O", 0.4528, 0.8808, 0.7966], ["Si", 0.5805, 0.064, 0.9334], ["Ti", 0.3618, 0.4859, 0.4818], ["O", 0.5728, 0.6777, 0.8742], ["O", 0.3557, 0.4793, 0.2817], ["Ti", 0.676, 0.5249, 0.1536], ["O", 0.8027, 0.5692, 0.8735], ["O", 0.1885, 0.7626, 0.474], ["O", 0.4055, 0.6288, 0.4386], ["O", 0.6077, 0.7766, 0.4154], ["O", 0.0239, 0.0995, 0.2463], ["Ti", 0.1609, 0.5449, 0.2419], ["O", 0.1506, 0.896, 0.1708], ["Ti", 0.3037, 0.3286, 0.2726], ["Ti", 0.3978, 0.6386, 0.2854], ["O", 0.2383, 0.6739, 0.2424], ["O", 0.142, 0.1639, 0.5756], ["O", 0.8774, 0.1438, 0.9878], ["O", 0.1041, 0.4178, 0.8523], ["Ti", 0.3374, 0.1527, 0.0587], ["Ti", 0.6473, 0.7586, 0.261], ["O", 0.3012, 0.3368, 0.4491], ["O", 0.1602, 0.7549, 0.9907], ["O", 0.3769, 0.1129, 0.5398], ["O", 0.7932, 0.7906, 0.2948], ["Ti", 0.1773, 0.051, 0.2302], ["O", 0.1691, 0.5386, 0.0551], ["O", 0.2461, 0.596, 0.8507], ["O", 0.6501, 0.1344, 0.031], ["O", 0.1838, 0.5474, 0.4263], ["O", 0.0421, 0.2598, 0.0211], ["Ti", 0.8929, 0.3277, 0.9892], ["O", 0.6007, 0.2309, 0.6294], ["Si", 0.8212, 0.3876, 0.3856], ["Ti", 0.942, 0.7413, 0.2677], ["O", 0.2392, 0.9475, 0.7075], ["O", 0.5569, 0.6241, 0.2246], ["O", 0.1852, 0.0943, 0.064], ["Ti", 0.858, 0.6805, 0.9852], ["O", 0.0753, 0.1145, 0.8186], ["O", 0.3382, 0.5196, 0.6399], ["O", 0.3554, 0.0129, 0.1733], ["O", 0.6604, 0.8129, 0.6898], ["O", 0.5055, 0.4183, 0.49], ["O", 0.4764, 0.9876, 0.3709], ["O", 0.9432, 0.5216, 0.6644], ["Si", 0.0738, 0.8469, 0.0609], ["Ti", 0.5989, 0.8214, 0.8403], ["Ti", 0.1181, 0.0495, 0.6756], ["O", 0.8784, 0.3537, 0.83], ["O", 0.6219, 0.4626, 0.7268], ["O", 0.7786, 0.7828, 0.9187], ["O", 0.997, 0.9861, 0.6122], ["O", 0.778, 0.6424, 0.5427], ["O", 0.3324, 0.7338, 0.6993], ["O", 0.746, 0.3628, 0.5009], ["O", 0.8936, 0.273, 0.3388], ["O", 0.964, 0.7778, 0.1018], ["O", 0.4442, 0.105, 0.9512], ["Ti", 0.6203, 0.3717, 0.5925], ["Si", 0.648, 0.1048, 0.6615], ["Si", 0.1444, 0.6277, 0.9467], ["Ti", 0.7143, 0.7872, 0.5416], ["O", 0.2633, 0.281, 0.9926], ["O", 0.2165, 0.9746, 0.3715], ["O", 0.0152, 0.5963, 0.2472], ["O", 0.7397, 0.4489, 0.2824], ["O", 0.6091, 0.9333, 0.9546], ["O", 0.2302, 0.1847, 0.3156], ["Si", 0.8706, 0.0049, 0.5486], ["Si", 0.4373, 0.9229, 0.25], ["O", 0.986, 0.6637, 0.4857], ["O", 0.0319, 0.8312, 0.331], ["Si", 0.9034, 0.5722, 0.5365], ["O", 0.76, 0.6401, 0.124], ["Ti", 0.6503, 0.5424, 0.8632], ["Ti", 0.1358, 0.3788, 0.0061], ["O", 0.9512, 0.457, 0.0206], ["O", 0.7846, 0.0814, 0.6385], ["O", 0.9111, 0.4733, 0.4339], ["O", 0.4106, 0.8912, 0.565]]}, "run_times": ["r²SCAN and HSE06 on the channel's crystal in our DFT code (8 atoms): 26 s on 16 vCPUs (Intel Xeon).", "melt, quench and vibrations of the glass with PET-MAD, 6 runs (105 atoms): 3,016 to 3,149 s each on 4 vCPUs (AMD EPYC).", "r²SCAN relaxation of the glass in our DFT code, 6 runs (105 atoms): 225 to 812 s each on 16 vCPUs (AMD EPYC, Intel Xeon).", "levels of the glass in our DFT code, once with HSE06 and twice with dielectric-dependent PBE0, 6 runs (105 atoms): 251 to 456 s each on 16 vCPUs (AMD EPYC, Intel Xeon).", "melt and quench of the insulator on the channel with PET-MAD, 10 runs (224 atoms): 830 to 1,392 s each on 16 vCPUs (AMD EPYC, Intel Xeon).", "r²SCAN relaxation of the stack in our DFT code, 10 runs (224 atoms): 126 to 405 s each on 16 vCPUs (Intel Xeon)."]}